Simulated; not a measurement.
{"formula": "Cu2MgSnTe4", "space_group": "Pmn2_1", "property": "Mössbauer parameters", "of": {"nucleus": "119Sn"}, "method": {"name": "r²SCAN+rVV10", "program": "dft", "known_error": "In our tests its isomer shifts missed 27 measured ones by 0.12 mm/s on average, and its splittings were typically a quarter off, and too large for tin(II)."}, "notes": ["The parameters are for atoms at rest. Velocities are for the γ ray of 23.87 keV. The splitting has the sign of eQVzz, for the excited level's tabulated quadrupole moment Q of −132 mb (Stone, IAEA, INDC(NDS)-0833, 2021).", "The isomer shift is against CaSnO₃ or SnO₂, from the density at the nucleus by a straight line that is fitted to the measured shifts of 27 sites. How well it ranks similar crystals hasn't been tested.", "Spin–orbit coupling is left out, which can move the gradients at and beside Sn and Te. In our tests it moved some heavy elements' by next to nothing, and Bi's in Bi₂Se₃ by over half.", "The remaining notes are on the crystal's structure and ground state.", "r²SCAN+rVV10 puts Cu's and Ag's filled d levels too high, so such a compound's gap is typically 0.6 to 1.1 eV too narrow, and can close.", "With spin–orbit coupling a gap in r²SCAN+rVV10 is usually too narrow, so it needn't be nearer the real one than the gap without."], "values": {"sites": {"Sn": {"isomer_shift_mm_per_s": 2.02, "quadrupole_splitting_mm_per_s": -0.08, "Vzz_1e21_V_per_m2": 0.91, "asymmetry": 0.38, "Vzz_axis": "at 63° to its shortest bond (to Te)"}}}, "structure": {"cell": {"a": 8.724, "b": 7.537, "c": 7.184}, "sites": [["Cu", "4b", 0.2505, 0.1677, 0], ["Mg", "2a", 0, 0.662, 0.0028], ["Sn", "2a", 0, 0.3326, 0.502], ["Te", "2a", 0, 0.3082, 0.1133], ["Te", "2a", 0, 0.6863, 0.6146], ["Te", "4b", 0.2495, 0.8534, 0.1428]], "relaxed_in": "r²SCAN+rVV10", "starting_structure": "a calculated one from the Open Quantum Materials Database"}, "ground_state": {"method": "r²SCAN+rVV10", "program": "dft", "energy_above_hull_meV_per_atom": 35, "magnetic_order": "none"}, "notes_on_the_results": {"notes": ["By Löwdin's projections, Sn's valence shell holds 1.43 s and 2.25 p electrons, of which the p orbital along the axis of Vzz holds 0.75 electrons, and the two across it 0.75 each on average. These counts move charge from anions to cations, so they compare only between sites with like neighbours, and to about 0.03 electron. In our tests an imbalance of under 0.2 electron followed the gradient poorly. In a few test crystals an s electron was worth about +3.6 mm/s of shift, and a p electron −0.4."]}, "run_times": {"this_property": ["r²SCAN+rVV10 single point with electric field gradients (16 atoms, 96 k-points): 25 s on 16 vCPUs (AMD EPYC).", "r²SCAN+rVV10 single point (16 atoms, 96 k-points): 31 s on 16 vCPUs (AMD EPYC).", "Together these used 15 vCPU-minutes."]}}